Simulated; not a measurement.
{"formula": "Cu3Si", "space_group": "Pm-3n", "property": "optical response and colour of a metal", "method": {"name": "r²SCAN", "program": "dft", "known_error": "In our tests on 21 metals, its reflectance near 633 nm missed the measured one by 4 percentage points in the median, but by 19 to 28 in copper, TiN and AuAl₂, and in an earlier test by 38 in VN."}, "notes": ["The spectrum is that of independent particles, without local fields or spin–orbit coupling. The free electrons' damping isn't calculated, but taken as 0.1 eV. The transitions between bands are smeared by 0.1 eV, and their lifetimes, which would smooth peaks and dips, are left out.", "A reflectance is a flat surface's at normal incidence, and the colour is that of its mirror reflection in daylight. They and ε are means over polarisations. The film is free-standing and has that mean ε, and the sunlight is AM1.5G. The sphere is far smaller than the wavelength, and a value for a range is a mean over photon energy.", "r²SCAN puts the filled d bands of Cu too high, so any transitions from them begin too low, in a true metal by some tenths of an eV.", "The lowest plasmon is taken as the first energy at which ε₁ rises through zero with an ε₂ under 2, or under 5 if that zero is sharp. The strongest peak of energy loss can lie far higher. Over 8 eV ε₁ often grazes zero, so the plasmon can be many eV wide, and another zero could have counted. Its energy hasn't been tested against measurement."], "caution": "The crystal's structure or ground state is in some doubt; see the notes after the results.", "values": {"unscreened_plasma_energy_of_free_electrons_eV": 5.21, "lowest_plasmon_eV": 18.5, "interband_onset_eV": null, "reflectance_percent": {"450 nm": 62, "550 nm": 67, "633 nm": 66, "650 nm": 66}, "permittivity_at_633_nm": {"ε1": -3.1, "ε2": 42}, "interband_ε2": {"0.5 eV": 29, "0.75 eV": 20, "1 eV": 13, "1.25 eV": 14, "1.5 eV": 32, "2 eV": 41, "3 eV": 16, "5 eV": 6.9}, "plasmonic_quality_−ε1/ε2_at_633_nm": 0.07, "colour_CIELAB": {"L*": 85, "a*": -2, "b*": 3, "C*": 4}, "sunlight_absorbed_by_an_opaque_piece_percent": 38, "daylight_through_a_10_nm_film_percent": 12, "absorption_of_a_small_sphere_in_water_um2_per_um3": {"400 to 700 nm": 11, "700 to 1350 nm": 3.9}, "mean_interband_ε2_from_800_to_2500_nm": 19}, "structure": {"cell": {"a": 4.552}, "sites": [["Cu", "6c", 0.25, 0, 0.5], ["Si", "2a", 0, 0, 0]], "relaxed_in": "r²SCAN", "starting_structure": "a calculated one from the Alexandria database"}, "ground_state": {"method": "r²SCAN", "program": "dft", "energy_above_hull_meV_per_atom": 73, "magnetic_order": "none"}, "notes_on_the_results": {"notes": ["The mean ε₁ first rises through zero at 1.05 eV, but with an ε₂ of 14 that is too damped to count as a plasmon. The lowest zero that is sharp, or has little loss, is the plasmon at 18.50 eV.", "Up to 8 eV, the mean ε₂ of the transitions between bands has a local peak of 50 at 1.8 eV. It is already over 1 at 0.3 eV, the lowest energy that is looked at, so no onset is given. A clear window, in which it stays under 1 just above the plasmon, is looked for only where the plasmon lies under 5 eV.", "Between 0.5 and 5 eV, a small sphere of it in water absorbs with its most prominent peak at 1.05 eV, where its cross-section for each volume is 7.6 μm² per μm³ and ε is 0.15 + 14i. By 5 eV that cross-section has risen further, to 69. The sphere's plasmon needs ε₁ near −3.5 and a small ε₂.", "The remaining notes are on the crystal's structure and ground state.", "Another structure of this formula, one built by analogy in space group Pmmn, lies 60 meV per atom below the crystal."]}, "run_times": {"this_property": ["r²SCAN single point with independent-particle optics (8 atoms, 686 k-points, 93 bands, k·p interpolation between the k-points): 29 s on 4 vCPUs (Intel Xeon)."]}}